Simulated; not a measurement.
{"formula": "C21H15ClO", "space_group": "Cc", "property": "band gap", "method": {"name": "HSE06, without phonons or spin–orbit coupling, but for the values that name the coupling", "program": "dft", "known_error": ""}, "notes": ["Coordinates of k are in the reciprocal axes of the conventional cell."], "structure": {"cell": {"a": 36.501, "b": 6.982, "c": 5.894, "beta": 92.64}, "sites": [["C", "4a", 0, 0.1625, 0], ["C", "4a", 0.0137, 0.334, 0.5881], ["C", "4a", 0.0354, 0.1679, 0.9238], ["C", "4a", 0.0431, 0.2515, 0.7148], ["C", "4a", 0.0806, 0.2524, 0.6304], ["C", "4a", 0.0876, 0.326, 0.4153], ["C", "4a", 0.1108, 0.1798, 0.7605], ["C", "4a", 0.1226, 0.3291, 0.336], ["C", "4a", 0.1459, 0.1842, 0.6823], ["C", "4a", 0.1527, 0.2591, 0.4672], ["C", "4a", 0.1885, 0.2599, 0.3709], ["C", "4a", 0.2209, 0.2166, 0.4763], ["C", "4a", 0.2544, 0.2141, 0.3462], ["C", "4a", 0.2904, 0.2287, 0.4735], ["C", "4a", 0.2936, 0.307, 0.6914], ["C", "4a", 0.322, 0.1721, 0.3667], ["C", "4a", 0.3278, 0.332, 0.7998], ["C", "4a", 0.3564, 0.193, 0.4742], ["C", "4a", 0.3588, 0.2745, 0.6902], ["C", "4a", 0.4711, 0.2588, 0.3693], ["C", "4a", 0.4783, 0.1711, 0.1644], ["H", "4a", 0.0179, 0.4043, 0.4279], ["H", "4a", 0.0572, 0.1034, 0.0287], ["H", "4a", 0.0654, 0.3816, 0.3065], ["H", "4a", 0.107, 0.1182, 0.9262], ["H", "4a", 0.1271, 0.3874, 0.1689], ["H", "4a", 0.1683, 0.1258, 0.7882], ["H", "4a", 0.189, 0.299, 0.1921], ["H", "4a", 0.2233, 0.1825, 0.6559], ["H", "4a", 0.2696, 0.3507, 0.7793], ["H", "4a", 0.3192, 0.1107, 0.198], ["H", "4a", 0.3303, 0.395, 0.9675], ["H", "4a", 0.3809, 0.1473, 0.3925], ["H", "4a", 0.4435, 0.2655, 0.4281], ["H", "4a", 0.4563, 0.1047, 0.0626], ["H", "4a", 0.495, 0.4046, 0.6614], ["O", "4a", 0.2531, 0.2027, 0.1376], ["Cl", "4a", 0.4014, 0.3043, 0.8287]], "relaxed_in": "r²SCAN+rVV10", "starting_structure": "a measured one from the Crystallography Open Database"}, "values": {"band_gap_eV": 2.89, "gap_type": "indirect, but nearly direct", "valence_top_at": "zone-boundary point k = (1, 0, −0.5)", "conduction_bottom_at": "zone-boundary point k = (1, 0, 0)", "least_direct_gap_eV": 2.92, "least_direct_gap_at": "zone-boundary point k = (1, 0, 0)", "band_gap_with_spin_orbit_eV": 2.89}, "ground_state": {"method": "r²SCAN+rVV10", "program": "dft", "energy_above_hull_meV_per_atom": 194, "band_gap_eV": 2.27, "magnetic_order": "none"}, "notes_on_the_results": {"notes": ["Spin–orbit coupling doesn't change the gap in r²SCAN on this structure, and so is taken not to change HSE06's.", "The remaining notes are on the crystal's structure and ground state.", "Its volume ends 7% smaller than in the measured structure from which it began. The calculation leaves out thermal and zero-point expansion."]}, "run_times": {"this_property": ["HSE06 single point with band energies (76 atoms, 12 k-points, bands at 5 k-points): 63 s on 32 vCPUs (Intel Xeon).", "r²SCAN single point, 2 runs (76 atoms): 18 s (20 k-points) and 37 s (63 k-points) on 16 vCPUs (Intel Xeon).", "r²SCAN single point with band energies, 2 runs (76 atoms, 20 k-points): 23 s (bands at 35 k-points) and 31 s (bands at 28 k-points) on 16 vCPUs.", "r²SCAN+SOC single point with band energies (76 atoms, 20 k-points, with a search for the band edges over many further k-points): 6.8 min on 16 vCPUs (Intel Xeon).", "Together these used 2.9 vCPU-hours.", "Of these, the runs added for a study of the band edges with spin–orbit coupling (methods run: r²SCAN, r²SCAN+SOC) used 2.3 vCPU-hours.", "A calculation may also rest on runs that weren't added for it."]}}